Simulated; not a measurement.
{"formula": "ZnGeP2", "space_group": "I-42d", "property": "the electronic and static permittivities, Born charges and optical vibrations at Γ", "method": {"name": "the dielectric response, starting from the crystal as relaxed in revPBE", "program": "our DFT code", "run_in": "revPBE", "as_run": ["Our DFT code calculated the response to a field and the vibrations at Γ by perturbation theory in revPBE, for the relaxed crystal. The k-mesh may be coarse for the vibrations. It wasn't refined further, since a small error in their forces would change the static permittivity by under 4%."], "by_quantity": ["birefringence: revPBE, of the electrons alone, at long wavelengths; in size", "refractive index: revPBE, of the electrons alone, at long wavelengths"], "in_general": "Perturbation theory gives the electronic permittivity and, except in most magnets, the Born charges. Where it can't take the ground state's functional, another stands in. Harmonic vibrations give the ions' part. Against measurements, r²SCAN's electronic permittivity was typically 5% off (HSE06's 2%), at worst 31% high or 66% low, and the top frequency 3%. Across 120 crystals, r²SCAN's static permittivity was typically 4% off below 20, and 21% above. Our DFT code gives the electrons' response and force constants. A repeat uses VASP. Our own scripts take slopes where runs give only forces or Berry phases, impose symmetry and sum rules, find the modes, and apply Gonze and Lee's formulas.", "caveats": ["In our tests r²SCAN's ε∞ was 7% above measurement in GaAs, but 29% in Cu₂O, whose band edge has d states."]}, "notes": ["Our DFT code calculated the response to a field and the vibrations at Γ by perturbation theory in revPBE, for the relaxed crystal. The k-mesh may be coarse for the vibrations. It wasn't refined further, since a small error in their forces would change the static permittivity by under 4%."], "caution": "Some of these results are doubtful; see the notes after them.", "structure": {"cell": {"a": 5.539, "c": 10.909}, "sites": [["Zn", "4a", 0, 0, 0], ["Ge", "4b", 0, 0, 0.5], ["P", "8d", 0.2544, 0.25, 0.125]], "relaxed_in": "revPBE", "starting_structure": "a measured one from the Crystallography Open Database"}, "values": {"electronic_permittivity": 12.14, "static_permittivity": 14.1, "refractive_index": 3.484, "birefringence": 0.058, "lowest_optical_vibration_at_Γ_in_cm⁻¹": 95, "highest_vibration_at_Γ_without_the_longitudinal_shift_in_cm⁻¹": 366, "highest_vibration_at_Γ_with_the_longitudinal_shift_in_cm⁻¹": 374}, "notes_on_the_results": {"notes": ["Electronic permittivity ε∞, with the ions held: 12.01 in the plane of a and b and 12.41 along c, with a mean of 12.14. Well below the gap and above the vibrations, the mean gives a refractive index of 3.484, and the birefringence is 0.058, with the higher index for a field along c. In revPBE, whose gaps are usually too narrow, the least direct gap is only 1.12 eV, so the index and the figures that follow from it may be too large. In our tests r²SCAN's ε∞ was 7% above measurement in GaAs, but 29% in Cu₂O, whose band edge has d states.", "Born charges in e, as means over directions: Zn +1.73, Ge +2.16, P −1.94.", "Static permittivity, with the ions free and the cell held: 14.0 in the plane of a and b and 14.3 along c, with a mean of 14.1. Of the 1.96 that the ions add to the mean, 0.57 comes from the vibration at 351 cm⁻¹ (kinetic energy 73% P and 26% Ge), 0.53 from that at 319 cm⁻¹ (75% P and 17% Zn) and 0.37 from that at 339 cm⁻¹ (73% P and 23% Ge). The lowest vibration that adds 0.1 or more is at 191 cm⁻¹ (52% Zn and 44% Ge), and adds 0.11. The polar vibrations' mean frequency, weighted by what each adds and taken over inverse squares, is 315 cm⁻¹. That leaves out those under 191 cm⁻¹, which together add only 0.02.", "Optical vibrations at Γ, without the longitudinal shift, in cm⁻¹: 95* (×2), 114*, 116, 135* (×2), 191* (×2), 231, 300, 303, 306* (×2), 319*, 336, 339* (×2), 351* (×2), 357, 366*. Those marked * are infrared-active. The lowest one's kinetic energy is 64% Zn, 19% P and 17% Ge, and the highest one's 82% P and 17% Ge. With the field that a long polar wave brings, the highest frequency in any direction is 374 cm⁻¹, and that vibration's kinetic energy is 77% P and 23% Ge."], "on_the_method": {"caveats": ["In revPBE, whose gaps are usually too narrow, the least direct gap is only 1.12 eV, so the index and the figures that follow from it may be too large."]}}, "run_times": {"this_calculation": ["Our DFT code, revPBE DFPT Γ-point phonons, permittivity and Born charges with their ground state (8 atoms, 147 k-points, 3,264-point non-uniform k-mesh for the field's response in a reduced basis): 15 min on 16 vCPUs (Intel Xeon)."]}}